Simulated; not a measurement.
{"material": "A free film of wurtzite (P6₃mc) ZnO with (0001) faces, 7 layers of cations thick, in a 2×2 cell, at its crystal's own lattice, with 2 × (OH⁻ added on the polarisation's positive face and H⁺ added on its negative one) in the cell, doped with 1 × (1 Be for Zn) in the cell", "series": ["A free film of wurtzite (P6₃mc) ZnO with (0001) faces, 7 layers of cations thick, in a 2×2 cell, at its crystal's own lattice, with 2 × (OH⁻ added on the polarisation's positive face and H⁺ added on its negative one) in the cell, doped with 1 × (a dopant's neutral group) in the cell. What changes is the dopant."], "method": "Plane-wave PAW DFT in VASP 6.6.1, with static nuclei and a 600 eV cutoff, on a neutral periodic film of Zn27BeO30H4 with 14 Å of vacuum and a dipole correction. It was cut from the crystal's r²SCAN+rVV10 structure (indexed on a cell of 3.231, 3.231 and 5.200 Å at 90.0°, 90.0° and 120.0°), with a face of 6.461 × 6.461 Å at 60.0°. Energies are on a 3×3 k-mesh. Levels are on a 3×3 one with Γ, which can miss a band's edge, and so are HSE06's energies, as differences from r²SCAN+rVV10's. One-shot HSE06 is HSE06's energy and levels on r²SCAN+rVV10's orbitals, without self-consistency. There is no vibrational energy, substrate or electrode. The cell has 28 cation sites, 4 in each layer, so the dopants aren't dilute. At each depth the learned potential PET-MAD, with an electrostatic term of ours, searched their sites and surroundings, from the undoped film's r²SCAN+rVV10 structure. The dopants stay in the named layers of cations, or for an anion beside them, and anything that only balances their charge may lie about a layer further. The middle is only 3 layers under a face's, so it isn't the bulk. The faces' water and hydroxyls start as in the undoped film. Their protons may move, and their O may be replaced or taken, but they weren't otherwise searched again. A vacancy is the undoped film's site that ends empty, so one at an adsorbed water's or hydroxyl's place means that this has filled the vacancy in the lattice. r²SCAN+rVV10 relaxed the lowest few, with every atom free and steps from PET-MAD, and the other functionals' values are single points on the lowest that keeps the phase, or failing that the lowest. For the solution energy the undoped film takes up 1 cation of wurtzite BeO and gives off 1 cation of wurtzite ZnO. By our own mark, a doped film keeps its phase if the bonds of the half of its cations that lie furthest from the dopants are, as vectors, within 0.16 Å of the undoped film's on average.", "known_errors": ["r²SCAN+rVV10's segregation energies, against 4 estimated from annealed surfaces (Y in ZrO2 and Al2O3, Ca in MgO and Mg in Al2O3): 143% off on average (our mark is 50%), and 3 are too large in size; 4 of 4 have the right sign. This missed our marks. Their trends across dopants, and the solution energies, are unchecked.", "The crystals' ionisation energies in HSE06, one-shot or self-consistent, against 9 from photoemission on oxides and GaN: 7% off on average (our mark is 10%), and 3 are too large in size; the changes between them are 71% off (mark 50%), and 24 of 27 go the right way. This missed our marks.", "A search with twice the effort, from another seed, found a lower form, by over 0.05 eV a cell, in 3 of 35 of the dopants' depths that keep their phase. The largest gain was 1.05 eV a cell, or 70% of their mean solution energy.", "With hydrogen on the faces, the levels depend on which of several nearly tied arrangements is lowest. In 33 of our first 94 watered films with several forms, those within 0.1 eV of each other differed by over 0.5 eV in the vacuum's step, and by up to 1.9 eV, or 30% of an ionisation energy.", "In PBEsol, Quantum ESPRESSO's energies for each area differ from VASP's by 1.1% on average, in 82 of our bare films.", "On average over the 27 of our bare ZnO films that had both, one-shot HSE06 differs from self-consistent HSE06 by 0.4% in the energy for each area, +0.32 eV (+5.0%) in the ionisation energy and +0.09 eV (+3.4%) in the gap.", "A dopant's own empty level may be further off. One-shot gaps are wider than self-consistent ones by 10% in TiO2, 32% in CeO2, and within 5% of them in our other compounds that had both.", "A doped film often has several nearly tied forms, and which is lowest can change the vacuum's step by 1 eV, or as much as its whole size."], "thickness_at_the_crystal's_density_nm": 1.82, "the_polarisation's_positive_face": "top", "segregation_energy_eV_per_Be": {"about": "The film's energy with the dopants there, over that with them in its middle.", "in the top layer": {"r²SCAN+rVV10": -0.185, "r²SCAN": -0.22, "PBEsol": -0.161, "LDA": -0.15, "one-shot HSE06": -0.299, "methods_agree_on_the_sign": "yes"}, "in the bottom layer": {"r²SCAN+rVV10": -0.35, "r²SCAN": -0.357, "PBEsol": -0.293, "LDA": -0.299, "one-shot HSE06": -0.397, "methods_agree_on_the_sign": "yes"}}, "about_the_edges": "Against the vacuum beside each face. The film's own edges are its last filled and first empty levels, wherever in the film they lie.", "the_undoped_film's_own_edges_eV": {"r²SCAN+rVV10": {"top": {"ionisation_energy": 4.25, "electron_affinity": 3.02}, "bottom": {"ionisation_energy": 4.67, "electron_affinity": 3.44}, "gap": 1.23}, "one-shot HSE06": {"top": {"ionisation_energy": 5.31, "electron_affinity": 2.73}, "bottom": {"ionisation_energy": 5.73, "electron_affinity": 3.14}, "gap": 2.58}}, "about_the_sites": "Coordinations are Hoppe's effective ones, with their weighted bond lengths, and charges are Bader's.", "with_the_dopants": {"in the top layer": {"search": "PET-MAD relaxed 366 starts, of which 0 left the phase, and r²SCAN+rVV10 relaxed 3. Of PET-MAD's starts, 2 came from the forms that like dopants or hosts take. The others ended +0.06 and +0.18 eV from this one.", "r²SCAN+rVV10_change_in_the_bonds_far_from_them_A": 0.01, "that_change_in_each_layer_from_the_top_A": [0.42, 0.12, 0.03, 0.01, 0.0, 0.0, 0.0], "solution_energy_eV_per_Be": {"r²SCAN+rVV10": 0.543, "r²SCAN": 0.496, "PBEsol": 0.537, "LDA": 0.714, "one-shot HSE06": 0.463, "methods_agree_on_the_sign": "yes"}, "change_from_the_undoped_film_in_the_top's_vacuum_over_the_bottom's_eV": {"r²SCAN+rVV10": 0.98, "r²SCAN": 0.99, "PBEsol": 0.88, "LDA": 0.89}, "the_film's_own_edges_eV": {"r²SCAN+rVV10": {"top": {"ionisation_energy": 5.26, "electron_affinity": 3.98}, "bottom": {"ionisation_energy": 4.69, "electron_affinity": 3.41}, "gap": 1.28}, "one-shot HSE06": {"top": {"ionisation_energy": 6.28, "electron_affinity": 3.7}, "bottom": {"ionisation_energy": 5.71, "electron_affinity": 3.13}, "gap": 2.58}}, "r²SCAN+rVV10_sites": [{"what": "Be", "depth_under_the_top_layer_A": 0.46, "coordination": 3.0, "bond_A": 1.601, "bader_charge_e": 1.73}]}, "in the middle": {"search": "PET-MAD relaxed 176 starts, of which 0 left the phase, and r²SCAN+rVV10 relaxed 2. Of PET-MAD's starts, 2 came from the forms that like dopants or hosts take. The others ended +0.04 eV from this one.", "r²SCAN+rVV10_change_in_the_bonds_far_from_them_A": 0.02, "that_change_in_each_layer_from_the_top_A": [0.01, 0.03, 0.07, 0.16, 0.09, 0.03, 0.02], "solution_energy_eV_per_Be": {"r²SCAN+rVV10": 0.728, "r²SCAN": 0.716, "PBEsol": 0.698, "LDA": 0.864, "one-shot HSE06": 0.762, "methods_agree_on_the_sign": "yes"}, "change_from_the_undoped_film_in_the_top's_vacuum_over_the_bottom's_eV": {"r²SCAN+rVV10": 0.2, "r²SCAN": 0.2, "PBEsol": 0.16, "LDA": 0.16}, "the_film's_own_edges_eV": {"r²SCAN+rVV10": {"top": {"ionisation_energy": 4.27, "electron_affinity": 3.12}, "bottom": {"ionisation_energy": 4.49, "electron_affinity": 3.34}, "gap": 1.14}, "one-shot HSE06": {"top": {"ionisation_energy": 5.32, "electron_affinity": 2.84}, "bottom": {"ionisation_energy": 5.54, "electron_affinity": 3.06}, "gap": 2.49}}, "r²SCAN+rVV10_sites": [{"what": "Be", "depth_under_the_top_layer_A": 7.7, "coordination": 3.9, "bond_A": 1.719, "bader_charge_e": 1.75}]}, "in the bottom layer": {"search": "PET-MAD relaxed 350 starts, of which 0 left the phase, and r²SCAN+rVV10 relaxed 2. Of PET-MAD's starts, 2 came from the forms that like dopants or hosts take. The others ended +0.07 eV from this one.", "r²SCAN+rVV10_change_in_the_bonds_far_from_them_A": 0.0, "that_change_in_each_layer_from_the_top_A": [0.0, 0.0, 0.01, 0.01, 0.02, 0.05, 0.21], "solution_energy_eV_per_Be": {"r²SCAN+rVV10": 0.378, "r²SCAN": 0.359, "PBEsol": 0.405, "LDA": 0.565, "one-shot HSE06": 0.364, "methods_agree_on_the_sign": "yes"}, "change_from_the_undoped_film_in_the_top's_vacuum_over_the_bottom's_eV": {"r²SCAN+rVV10": 0.06, "r²SCAN": 0.06, "PBEsol": 0.02, "LDA": 0.02}, "the_film's_own_edges_eV": {"r²SCAN+rVV10": {"top": {"ionisation_energy": 4.25, "electron_affinity": 2.96}, "bottom": {"ionisation_energy": 4.61, "electron_affinity": 3.33}, "gap": 1.29}, "one-shot HSE06": {"top": {"ionisation_energy": 5.31, "electron_affinity": 2.66}, "bottom": {"ionisation_energy": 5.67, "electron_affinity": 3.02}, "gap": 2.65}}, "r²SCAN+rVV10_sites": [{"what": "Be", "depth_under_the_top_layer_A": 15.43, "coordination": 3.4, "bond_A": 1.66, "bader_charge_e": 1.74}]}}, "r²SCAN+rVV10_structure_with_the_dopants_in_the_bottom_layer": {"cell_A": [[6.461, 0.0, 0.0], [3.231, 5.596, 0.0], [0.0, 0.0, 33.2]], "fractional_positions": {"H": "0.5292 0.4392 0.7898; 0.0293 0.4390 0.7898; 0.3110 0.8938 0.2103; 0.8897 0.3157 0.2102", "O": "0.5179 0.4627 0.7611; 0.0179 0.4626 0.7611; 0.8298 0.8392 0.7088; 0.3299 0.8392 0.7088; 0.3345 0.3295 0.6979; 0.8345 0.3295 0.6979; 0.1613 0.6760 0.6258; 0.6615 0.6760 0.6258; 0.1701 0.1585 0.6235; 0.6702 0.1584 0.6235; 0.3299 0.3382 0.5465; 0.8298 0.3381 0.5465; 0.3325 0.8322 0.5455; 0.8326 0.8323 0.5453; 0.1644 0.1689 0.4679; 0.6637 0.1694 0.4674; 0.6645 0.6675 0.4670; 0.1654 0.6673 0.4668; 0.8305 0.8353 0.3895; 0.8329 0.3333 0.3885; 0.3297 0.8371 0.3885; 0.3301 0.3333 0.3879; 0.6633 0.6676 0.3115; 0.1634 0.6699 0.3109; 0.6659 0.1674 0.3108; 0.1623 0.1668 0.3063; 0.3085 0.3125 0.2412; 0.3125 0.8751 0.2391; 0.8709 0.3168 0.2391; 0.8323 0.8360 0.2310", "Zn": "0.6802 0.6384 0.7271; 0.1802 0.6384 0.7271; 0.6580 0.1825 0.7189; 0.1581 0.1825 0.7189; 0.8321 0.8346 0.6482; 0.3321 0.8346 0.6482; 0.3325 0.3339 0.6398; 0.8324 0.3340 0.6398; 0.1618 0.6733 0.5664; 0.6623 0.6732 0.5664; 0.1666 0.1648 0.5645; 0.6668 0.1645 0.5645; 0.3308 0.3366 0.4873; 0.8302 0.3364 0.4872; 0.3320 0.8333 0.4864; 0.8320 0.8338 0.4861; 0.1646 0.1688 0.4088; 0.6624 0.1700 0.4081; 0.6638 0.6672 0.4078; 0.1660 0.6663 0.4076; 0.8319 0.8363 0.3305; 0.8340 0.3308 0.3294; 0.3264 0.8386 0.3294; 0.3299 0.3335 0.3283; 0.6763 0.6807 0.2534; 0.1502 0.6538 0.2513; 0.6500 0.1540 0.2512", "Be": "0.1756 0.1800 0.2581"}}, "run_times": ["a crystal's r²SCAN+rVV10 relaxation in VASP, with steps from PET-MAD, 2 runs (4 atoms): 188 to 283 s each on 8 vCPUs (AMD EPYC).", "a search of the faces with the learned potential PET-MAD, 4 runs (14 to 62 atoms): 244 to 368 s each on 16 vCPUs (AMD EPYC).", "a film's r²SCAN+rVV10 relaxation in VASP, with steps from PET-MAD, 10 runs (62 atoms): 1,213 to 2,558 s each on 32 vCPUs (AMD EPYC, Intel Xeon).", "a search of the dopants' sites with the learned potential PET-MAD, 10 runs (62 atoms): 59 to 176 s each on 32 vCPUs (AMD EPYC, Intel Xeon).", "a search of the dopants' sites with the learned potential PET-MAD, 3 runs (62 atoms): 66 to 98 s each on 8 vCPUs (AMD EPYC).", "a film's single points in VASP, in r²SCAN+rVV10, r²SCAN, PBEsol and the LDA, with Bader's charges by critic2, 4 runs (62 atoms): 1,844 to 2,905 s each on 32 vCPUs (AMD EPYC, Intel Xeon).", "a film's one-shot HSE06 single point in VASP, after one in r²SCAN+rVV10, 4 runs (62 atoms): 1,302 to 2,184 s each on 32 vCPUs (AMD EPYC, Intel Xeon).", "a crystal's single points in VASP, in r²SCAN+rVV10, r²SCAN, PBEsol and the LDA, with Bader's charges by critic2 (16 atoms): 358 s on 16 vCPUs (Intel Xeon).", "a crystal's one-shot HSE06 single point in VASP, after one in r²SCAN+rVV10, 2 runs (4 to 16 atoms): 81 to 521 s each on 16 vCPUs (AMD EPYC).", "a crystal's single points in VASP, in r²SCAN+rVV10, r²SCAN, PBEsol and the LDA, with Bader's charges by critic2, 2 runs (4 atoms): 258 to 279 s each on 8 vCPUs (AMD EPYC).", "a crystal's one-shot HSE06 single point in VASP, after one in r²SCAN+rVV10 (4 atoms): 370 s on 8 vCPUs (AMD EPYC)."]}